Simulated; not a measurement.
{"formula": "Pr2Fe2Si2C", "space_group": "C2/m", "property": "altermagnetism and spin splitting", "method": {"name": "r²SCAN", "program": "our DFT code", "known_error": "Its classing of a given order agreed with a second analysis for all 137 antiferromagnets in our tests, so it is as sure as the calculated order and structure."}, "notes": ["In the calculated order, spins are opposed in half of the Fe–Fe pairs at 3.06 Å and in all at 3.62 Å. The real crystal's pattern can be another.", "The class leaves out the moments of the 4f electrons that are held in the core, and so holds only while those have no order of their own.", "The remaining notes are on the crystal's structure and ground state.", "Pr is calculated as trivalent, with its 4f electrons held in the core, so their moment and levels are left out. Its PAW file is pslibrary's, regenerated with an added f projector that was set by agreement with VASP.", "r²SCAN can give a metal moments that are too large, or that the real one lacks, and can choose the wrong order."], "caution": "The crystal's structure or ground state is in some doubt; see the notes after the results.", "values": {"is_altermagnet_without_4f_moments": false, "largest_spin_moment_within_a_sphere_without_4f_moments_μB": 1.64}, "structure": {"cell": {"a": 11.096, "b": 4.061, "c": 7.111, "beta": 129.77}, "sites": [["Pr", "4i", 0.4426, 0, 0.7022], ["Fe", "4i", 0.1938, 0, 0.0906], ["Si", "4i", 0.1778, 0, 0.7433], ["C", "2a", 0, 0, 0]], "relaxed_in": "r²SCAN", "starting_structure": "a calculated one from the Open Quantum Materials Database"}, "ground_state": {"method": "r²SCAN", "program": "our DFT code", "energy_above_hull_meV_per_atom": 0, "magnetic_order_without_4f_moments": "antiferromagnetic"}, "notes_on_the_results": {"notes": ["It isn't an altermagnet, since a translation takes one spin's atoms to the other's, which makes the two spins' bands the same at every k-point. None of the orders that were searched is one.", "The remaining notes are on the crystal's structure and ground state.", "In its magnetic order, a distortion strains the crystal by up to 0.4% and shifts atoms by up to 0.03 Å, which is averaged out in the structure that is given."]}}